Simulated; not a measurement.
{"formula": "Mo3Co2N", "space_group": "P4_132", "property": "optical response and colour of a metal", "method": {"name": "r²SCAN", "program": "dft", "known_error": "In our tests on 21 metals, its reflectance near 633 nm missed the measured one by 4 percentage points in the median, but by 19 to 28 in copper, TiN and AuAl₂, and in an earlier test by 38 in VN."}, "notes": ["The spectrum is that of independent particles, without local fields or spin–orbit coupling. The free electrons' damping isn't calculated, but taken as 0.1 eV. The transitions between bands are smeared by 0.1 eV, and their lifetimes, which would smooth peaks and dips, are left out.", "A reflectance is a flat surface's at normal incidence, and the colour is that of its mirror reflection in daylight. They and ε are means over polarisations. The film is free-standing and has that mean ε, and the sunlight is AM1.5G. The sphere is far smaller than the wavelength, and a value for a range is a mean over photon energy.", "These are the figures of the magnetic order that is given, and can change much with that order. The plasma energy and colour can be far off if the moments are false.", "The lowest plasmon is taken as the first energy at which ε₁ rises through zero with an ε₂ under 2, or under 5 if that zero is sharp.", "The remaining notes are on the crystal's structure and ground state.", "r²SCAN can give a metal moments that are too large, or that the real one lacks, and can choose the wrong order.", "r²SCAN puts the magnetic metals Cr, Fe and Co too low in energy beside many of their compounds, so this crystal's energy above the hull may be too high."], "structure": {"cell": {"a": 6.636}, "sites": [["Mo", "12d", 0.125, 0.2028, 0.4528], ["Co", "8c", 0.071, 0.071, 0.071], ["N", "4a", 0.375, 0.375, 0.375]], "relaxed_in": "r²SCAN", "starting_structure": "a measured one from the Crystallography Open Database"}, "values": {"unscreened_plasma_energy_of_free_electrons_eV": 1.71, "lowest_plasmon_eV": null, "interband_onset_eV": null, "reflectance_percent": {"450 nm": 60, "550 nm": 63, "633 nm": 63, "650 nm": 63}, "permittivity_at_633_nm": {"ε1": 0.68, "ε2": 38}, "interband_ε2": {"0.5 eV": 98, "0.75 eV": 77, "1 eV": 64, "1.25 eV": 47, "1.5 eV": 43, "2 eV": 37, "3 eV": 23, "5 eV": 10}, "colour_CIELAB": {"L*": 83, "a*": 0, "b*": 2, "C*": 2}, "sunlight_absorbed_by_an_opaque_piece_percent": 36, "daylight_through_a_10_nm_film_percent": 12, "absorption_of_a_small_sphere_in_water_um2_per_um3": {"400 to 700 nm": 9.1, "700 to 1350 nm": 3.0}, "mean_interband_ε2_from_800_to_2500_nm": 63}, "ground_state": {"method": "r²SCAN", "program": "dft", "energy_above_hull_meV_per_atom": 35, "magnetic_order": "ferromagnetic"}, "notes_on_the_results": {"notes": ["The mean ε₁ first rises through zero at 16.30 eV, but with an ε₂ of 2.1 that is too damped to count as a plasmon. With such a loss a zero counts only if its width is under a fifth of its energy, and this one's width is 12.82 eV. The mean ε has no plasmon up to 24 eV.", "The mean ε₂ of the transitions between bands is already over 1 at 0.3 eV, the lowest energy that is looked at, so no onset is given.", "The absorption of a small sphere of it in water has no strong, clear peak between 0.5 and 5 eV, but rises to 52 μm² per μm³ by 5 eV. The sphere's plasmon needs ε₁ near −3.5 and a small ε₂."]}, "run_times": {"this_property": ["r²SCAN single point with independent-particle optics (24 atoms, 432 k-points, 194 empty bands, spin-polarised): 50 min on 16 vCPUs (AMD EPYC)."]}}